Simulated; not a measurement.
{"material": "amorphous Al₈₀B₂₀ oxynitride with 24% N", "nominal_atomic_percent": {"Al": 34.2, "B": 8.55, "N": 13.74, "O": 43.51}, "how_its_cells_were_made": "The learned potential PET-MAD-S 1.6 cooled 6 melts of about 101 atoms (starting temperature 3500 to 4200 K) at 96 to 120 K/ps, with its pressure corrected to DFT's, to 45% of their starting temperature, and then to 300 K in a few ps. VASP, in r²SCAN+rVV10 without spin, then relaxed each glass's atoms and volume at 0 K. Springs kept the hot anions from pairing. So fast a quench leaves more disorder than a real glass has, and the composition may really crystallise or unmix.", "cell": "Number 6 of 6. One cell's values scatter about the glass's.", "atoms_in_the_cell": {"Al": 35, "B": 9, "N": 14, "O": 45}, "structure": {"method": "A learned potential's quench, last relaxed in r²SCAN+rVV10 by our DFT code.", "cubic_cell_side_angstrom": 10.5, "positions_angstrom": {"Al": [[1.4, 4.92, 1.59], [3.51, 3.76, 7.5], [9.87, 7.31, 1.39], [0.34, 2.63, 0.24], [7.35, 9.3, 7.75], [10.0, 0.41, 8.22], [1.06, 5.28, 6.67], [0.86, 2.41, 3.4], [3.27, 2.71, 1.28], [7.88, 3.68, 10.21], [10.06, 10.46, 1.72], [10.47, 8.23, 7.7], [7.42, 9.14, 0.4], [8.39, 6.63, 6.44], [3.31, 10.06, 0.81], [2.5, 0.98, 9.16], [2.79, 5.95, 4.0], [7.84, 1.79, 7.37], [10.03, 8.31, 3.99], [7.3, 0.97, 1.64], [7.76, 6.74, 9.48], [4.92, 7.18, 5.23], [6.78, 6.43, 1.39], [7.1, 5.09, 4.55], [6.58, 4.46, 7.76], [6.2, 3.79, 2.14], [4.27, 9.67, 6.83], [10.27, 5.08, 4.08], [5.03, 4.84, 10.13], [6.43, 1.61, 4.52], [3.14, 0.73, 3.92], [1.27, 10.21, 5.57], [3.35, 6.85, 8.1], [4.93, 3.85, 5.09], [5.39, 9.97, 3.01]], "B": [[1.11, 2.74, 8.21], [9.98, 5.33, 10.23], [0.54, 9.29, 10.34], [8.35, 10.01, 3.77], [2.57, 8.8, 9.5], [4.39, 7.41, 0.1], [2.49, 8.62, 4.79], [6.99, 8.06, 4.52], [10.28, 2.8, 6.19]], "N": [[0.6, 3.54, 7.14], [1.08, 8.58, 4.78], [3.79, 8.62, 10.26], [8.23, 8.72, 4.35], [1.82, 9.91, 10.09], [8.1, 7.54, 0.95], [6.16, 3.31, 3.85], [0.57, 1.68, 9.09], [9.65, 3.96, 10.42], [7.39, 0.5, 3.41], [0.25, 8.89, 1.16], [3.1, 9.84, 5.36], [6.8, 6.87, 5.27], [6.81, 5.22, 10.39]], "O": [[1.87, 3.54, 0.57], [6.96, 5.35, 2.71], [6.28, 4.45, 6.09], [3.45, 1.28, 0.25], [2.66, 5.37, 7.47], [8.83, 5.32, 5.12], [9.71, 10.12, 3.39], [0.39, 5.98, 0.63], [6.1, 10.12, 1.28], [7.19, 2.65, 1.09], [9.44, 6.26, 9.42], [7.44, 5.98, 7.85], [0.37, 4.08, 2.74], [4.91, 0.88, 4.01], [5.21, 7.16, 1.14], [2.71, 5.64, 2.34], [2.0, 7.93, 8.56], [3.72, 3.05, 5.97], [3.58, 10.03, 2.51], [4.34, 5.48, 4.71], [8.68, 8.27, 7.17], [4.25, 7.69, 6.88], [7.52, 3.13, 8.52], [3.47, 0.09, 8.05], [3.3, 7.58, 4.39], [2.72, 2.31, 2.9], [8.2, 0.31, 8.26], [1.37, 1.04, 4.43], [10.3, 3.1, 4.84], [9.52, 1.76, 6.72], [2.5, 2.76, 8.5], [4.69, 3.8, 1.07], [10.06, 6.74, 3.1], [10.14, 9.21, 9.26], [6.68, 1.77, 6.18], [10.44, 6.6, 6.95], [4.1, 6.31, 9.7], [8.54, 0.08, 0.76], [7.04, 8.45, 9.3], [0.4, 9.94, 7.06], [0.23, 1.6, 1.72], [5.99, 9.64, 6.8], [4.95, 4.16, 8.49], [1.34, 5.42, 4.92], [5.76, 8.51, 3.97]]}}, "density": {"method": "The volume that VASP's r²SCAN+rVV10 gave after the learned potential's quench.", "known_error": "It was 4% from the measured density (root mean square) in 45 oxide glasses and dense films.", "g_per_cm3": 2.81}, "thermal_conductivity": {"method": "Calculated by the harmonic theory of Allen and Feldman, in r²SCAN+rVV10 without spin, by our plane-wave PAW DFT code. That relaxed the cell's atoms again at its volume, to 0.003 eV/Å, and found its force constants by perturbation theory, at 500 eV and Γ. They were interpolated to 4×4×4 wavevectors, with the long-ranged forces of the Born charges. A mode's diffusivity sums its couplings to the others by the heat flux, and we gave that sum's delta function a Gaussian's standard deviation of 1.6 meV, which is four spacings of the lower half of the modes. The modes have Bose–Einstein statistics, and the structure is frozen at every temperature. Anharmonicity, the long free paths of sound waves, any electrons' heat and a film's interfaces are left out.", "known_error": "It usually reads low, and it failed its check on films. For about 55 bulk oxide glasses at room temperature, it gave a median 0.8 of the measured value, and 0.65 to 1.1 for eight in ten. About a quarter of those were measured as diffusivities, which we multiplied by our own heat capacities. For 19 oxide and nitride films the median was 0.8 too, but that range was 0.5 to 1.6, and it predicted the changes between one laboratory's films no better than assuming none. In–Zn and In–Ga–Zn oxides read 0.45 to 0.75, and no oxide of Hf or Zr could be checked. Other temperatures are nearly unchecked, and the cold values can be much lower still, as Si₃N₄'s was at 100 K.", "at_300_k_w_per_m_k": 1.26, "along_x_y_and_z_at_300_k_w_per_m_k": [1.21, 1.36, 1.21], "by_temperature_w_per_m_k": {"100 K": 0.517, "150 K": 0.795, "200 K": 1.0, "250 K": 1.15, "300 K": 1.26, "400 K": 1.4, "500 K": 1.48, "600 K": 1.53}}, "dielectric_response": {"method": "Perturbation theory in r²SCAN+rVV10 by our DFT code, on a shifted 2×2×2 mesh, with the ions' part from the harmonic modes at Γ. One soft mode can dominate that part in a cell.", "known_error": "These weren't themselves checked against measurements. In 356 oxide cells both constants were a median 2% above those of a method in VASP, whose static constant erred by about 25% against measured oxides. That one was 1.6 to 1.8 times too high for five of nine films with much La or Zr, and only 0.4 to 0.6 of the four highest measured constants, those of Nb₂O₅, SrTa₂O₆, LaLuO₃ and a bismuth borate.", "electronic_dielectric_constant": 2.94, "static_dielectric_constant": 7.51, "mean_born_charges_e": {"Al": 2.7, "B": 1.94, "N": -2.09, "O": -1.84}}, "run_times": ["r²SCAN+rVV10 relaxation, perturbation theory with a field and Allen–Feldman sums in our DFT code (103 atoms): 358 s on 16 vCPUs (AMD EPYC)."]}